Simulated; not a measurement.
{"formula": "Mn4CoRu", "space_group": "Cmmm", "property": "magnetocrystalline anisotropy and orbital moments", "method": {"name": "r²SCAN with spin–orbit coupling, in the projected form, by second variation, summed by tetrahedra, without the spins' canting", "program": "dft", "known_error": "On 20 ferromagnetic metals in our tests, given their measured structures and orders, it had the measured easy direction for 16 and the anisotropy constant within a factor of two for 10, but another order can reverse its sign. r²SCAN has no unique form for spins that can tilt. On 60 random magnets with small cells, in the DFT code but with smearing, older PAW data and coarser k-meshes, the spin–orbit part in its multicollinear form, which we trust less, differed from the projected form's by a median of 21%, and had the other sign for 6."}, "notes": ["The anisotropy is for 0 K, and includes the dipolar energy. We haven't tested the orbital moments against measurements.", "The remaining notes are on the crystal's structure and ground state.", "r²SCAN puts the magnetic metals Cr, Fe and Co too low in energy beside many of their compounds, so one that has been made can seem unstable, most of all where that element is among its competing phases.", "r²SCAN can give a metal moments that are too large, or that the real one lacks, and can choose the wrong order.", "r²SCAN's large moments on Mn made several metals' volumes over 5% too large in our tests."], "caution": "Some of these results are doubtful; see the notes after them.", "structure": {"cell": {"a": 3.842, "b": 11.18, "c": 3.688}, "sites": [["Mn", "4i", 0, 0.3387, 0], ["Mn", "4j", 0, 0.1588, 0.5], ["Co", "2a", 0, 0, 0], ["Ru", "2c", 0.5, 0, 0.5]], "relaxed_in": "r²SCAN", "starting_structure": "a calculated one from the Alexandria database"}, "values": {"anisotropy_constant_MJ_per_m3": 0.074, "anisotropy_energy_meV_per_magnetic_atom": 0.0073, "easy_axis": "a", "hard_axis": "b", "direction_is_clear_of_the_k_point_error": false, "spin_magnetisation_T": 0.12, "orbital_moments_μB": {"spins along a": {"Mn1": 0.013, "Mn2": 0.013, "Co": 0.059, "Ru": 0.013}, "spins along c": {"Mn1": 0.009, "Mn2": 0.015, "Co": 0.058, "Ru": 0.004}}}, "ground_state": {"method": "r²SCAN", "program": "dft", "energy_above_hull_meV_per_atom": 80, "magnetic_order": "ferrimagnetic"}, "notes_on_the_results": {"notes": ["In the calculated order, spins are parallel out to 2.56 Å, and opposed in all of the Co–Mn1 pairs at 2.63 Å and in all of the Mn1–Mn2 pairs at 2.66 Å. An element's sites are numbered as they come in the structure. The real crystal's pattern can be another.", "Spin–orbit coupling is added to the collinear state by second variation. In r²SCAN the spin moments within atomic spheres are Mn1 −3.67, Mn2 3.44, Co 1.38, Ru 0.07 μB. The magnetic atoms are taken to be those of Mn1, Mn2 and Co.", "The easiest direction comes out as a. Spins along c cost 0.0073 meV per magnetic atom more, and along b, the hardest, 0.0620. The barrier between the first two is K = 0.074 MJ/m³, to within about 0.038 from the k-points and how they are summed. K is too near its error, so which direction is easier isn't settled.", "In meV per magnetic atom, the energy along c less that along a is made of −0.0098 from spin–orbit coupling in second variation with smearing, −0.0045 from removing the smearing and +0.0216 from the dipolar fields between the atoms (without a sample's shape). Half the change in each element's spin–orbit energy is Mn +0.0124, Co +0.0009, Ru −0.0215. That splits what two elements cause together equally between them, and would add up to the first part if second order were exact.", "Orbital moments are means over a site's atoms, projected on orthogonalised (Löwdin) atomic orbitals, in second variation, and positive where parallel to the atom's spin.", "The anisotropy field 2|K|/M would be 1.49 T and the hardness 2.45, but no field, magnetic hardness or energy product is given as a value, since K's sign isn't settled.", "The dipolar part is summed over the spin density of the run without spin–orbit coupling. It leaves out each atom's field on itself, taking an atom to be all the points that lie nearest to it. With touching spheres as the atoms, it would be +0.0220 meV per magnetic atom, in place of +0.0216.", "In its projected form, r²SCAN sees the spin density only along the direction that is being tested, so a tilt of the spins away from that direction has no exchange field. Symmetry lets the spins cant when they lie along some of these directions. The projected form leaves out the energy of that canting, which can exceed the whole anisotropy, and reverse its sign.", "The finest k-mesh has 3,920 points. The directions' energies are summed on it by tetrahedra, which have no smearing but converge more slowly with the k-mesh. The density, the spin and orbital moments and the elements' shares have a Gaussian smearing of 0.1 eV. The PAW data and the cutoff, of 561 eV, are the defaults of the DFT code.", "The remaining notes are on the crystal's structure and ground state.", "The crystal's relaxation moved far from the starting structure.", "The crystal's relaxation began in space group P2/m with 6 atoms in the primitive cell, and ended within 0.03 Å of the higher symmetry of space group Cmmm."]}, "run_times": {"this_property": ["r²SCAN single point (6 atoms, 490 k-points, spin-polarised): 66 s on 4 vCPUs (Intel Xeon).", "NumPy and SciPy, dipolar sum over the spin density: 7 s on 4 vCPUs (Intel Xeon).", "r²SCAN single point with force-theorem magnetic anisotropy, continued from the converged state (6 atoms, 490 k-points, 3,920-point k-mesh for the non-self-consistent bands, spin-polarised): 14 min on 4 vCPUs (Intel Xeon).", "Together these used 60 vCPU-minutes."]}}